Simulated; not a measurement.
{"formula": "RbKThBr6", "space_group": "P-31c", "property": "refractive index and optical absorption", "method": {"name": "r²SCAN+rVV10 by independent particles, moved to HSE06's gap, without excitons, local fields, phonons or spin–orbit coupling", "program": "dft", "known_error": "In our tests on 54 crystals with direct gaps over 1.2 eV, it missed the refractive index measured below the gap by 3% on average, while Abbe numbers were about a quarter too high, and absorption near the edge was often only half the measured."}, "notes": ["The onsets rest on HSE06's gap, which is too narrow in such halides, and leave out excitons, which lower a real edge and so take back part of that error. In our tests on five, that gap lay from 1.5 eV under the measured edge of absorption to 0.3 above it.", "Coordinates of k are in the reciprocal axes of the conventional cell.", "The remaining notes are on the crystal's structure and ground state.", "The gap of a halide in r²SCAN+rVV10 is typically 25 to 35% too narrow, by our tests.", "With spin–orbit coupling a gap in r²SCAN+rVV10 is usually too narrow, so it needn't be nearer the real one than the gap without."], "caution": "Some of these results are doubtful; see the notes after them.", "structure": {"cell": {"a": 8.076, "c": 13.134}, "sites": [["Rb", "2b", 0, 0, 0], ["K", "2c", "1/3", "2/3", 0.25], ["Th", "2d", "2/3", "1/3", 0.25], ["Br", "12i", 0.0385, 0.384, 0.6261]], "relaxed_in": "r²SCAN+rVV10", "starting_structure": "a calculated one from the Alexandria database"}, "values": {"refractive_index_at_long_wavelengths": 1.67, "electronic_permittivity": 2.8, "refractive_index_at_589_nm": 1.7, "refractive_index_at_589_nm_by_polarisation": {"across c": 1.7, "along c": 1.69}, "birefringence_at_long_wavelengths": 0.009, "birefringence_at_589_nm": 0.01, "abbe_number": 34, "onset_of_direct_absorption_at_1_per_μm_eV": 5.85, "onset_above_band_gap_eV": 0.17, "onset_of_direct_absorption_at_10_per_μm_eV": 5.89, "direct_absorption_at_589_nm_per_μm": 0, "efficiency_of_an_ideal_solar_cell_0.5_μm_thick_by_direct_absorption_percent": 0.0}, "ground_state": {"method": "r²SCAN+rVV10", "program": "dft", "energy_above_hull_meV_per_atom": 46, "magnetic_order": "none"}, "notes_on_the_results": {"notes": ["Every transition is moved up by 1.21 eV, which makes the least direct gap 5.72 eV, as in HSE06. The band gap in HSE06 is 5.68 eV, and without phonons nothing is absorbed between the two.", "The transition across r²SCAN+rVV10's least direct gap, at a point near k = (0.67, −0.33, 0.33), is forbidden or nearly so: its Kane energy 2|p|²/m is under 0.01 eV. The first transition at that point whose mean Kane energy is 1 eV or more lies 0.73 eV higher.", "The polarisations' onsets lie close together: their spread, from where one reaches 1 per μm to where all do, is 0.01 eV.", "Up to 13 eV, the mean ε₂, smoothed by 0.1 eV, has peaks of 5.1 at 7.0 eV, 2.8 at 8.1 eV and 3.9 at 9.3 eV.", "Spin–orbit coupling, which is left out, narrows the least direct gap by 0.12 eV, and may move the onsets by as much."]}, "run_times": {"this_property": ["HSE06 single point with band energies (18 atoms, 12 k-points, bands at 2 k-points): 53 s on 16 vCPUs (Intel Xeon).", "r²SCAN+rVV10 single point with independent-particle optics (18 atoms, 24 k-points, 219 bands, k·p interpolation between the k-points): 2.3 min on 4 vCPUs (Intel Xeon).", "r²SCAN+rVV10 single point with independent-particle optics (18 atoms, 24 k-points, 1 k-point for the optics, 88 empty bands): 65 s on 4 vCPUs (Intel Xeon).", "Together these used 28 vCPU-minutes."]}}